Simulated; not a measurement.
{"formula": "LaMnIrSi2", "space_group": "I-4m2", "property": "surface energy and work function", "of": {"face": "(1 0 3)", "terminations": ["half a plane of Mn, with Ir at 1.34 Å beneath it as cut", "half a plane of Mn, with Si at 0.30 Å beneath it as cut"]}, "method": {"name": "r²SCAN on a slab", "program": "dft", "known_error": "In our r²SCAN tests on four faces of Fe and Ni, work functions were 0.25 to 1.0 eV too low, and Fe's mean surface energy matched measurement; other magnets' are untested."}, "notes": ["The slab was started in the crystal's magnetic order, and no other was tried at the face.", "The surface stress is rough: in our test on one face of a metal, it went from 0.8 to 1.9 N/m with the mesh and the thickness.", "The moments are sizes, for each element's outermost atoms, however deep those lie. Each is within a sphere whose radius is about 0.4 of its atom's shortest bond, so a change in that bond at the face changes the value by that alone.", "The cut leaves half of one plane on each side, and a face that ends in a whole plane can have very different values.", "The cut breaks 12.1 La–Si (3.16 to 3.17 Å), 9.0 La–Ir (3.33 to 3.35 Å), 9.0 La–Mn (3.34 to 3.35 Å), 6.0 Mn–Ir (2.89 Å), 6.0 Mn–Si (2.45 Å), 3.0 Ir–Si (2.45 Å) and 3.0 Si–Si (2.58 Å) bonds per nm², for the two new faces together.", "The slab's two sides differ, so its energy and stress are their means, and any pair of numbers is in the order of the terminations.", "The slab is bare and stoichiometric. A learned potential (PET-OMat) chose its cut and starting positions, from which r²SCAN relaxed it, with its middle held. A reconstruction may have been missed, and no other thickness was tried.", "The values leave out spin–orbit coupling.", "The remaining notes are on the crystal's structure and ground state.", "r²SCAN can give a metal moments that are too large, or that the real one lacks, and can choose the wrong order."], "caution": "Some of these results are doubtful; see the notes after them.", "values": {"mean_surface_energy_J_per_m2": 1.47, "work_function_eV": [3.5, 3.45], "mean_tensile_surface_stress_averaged_over_directions_N_per_m": 0.7, "outer_atoms_move_out_from_slab_middle_A": [{"Mn": -0.36}, {"Mn": -0.24}], "moment_within_spheres_of_topmost_atoms_μB": [{"Mn": 3.98}, {"Mn": 3.75}], "their_moment_within_spheres_in_the_crystal_μB": [{"Mn": 3.31}, {"Mn": 3.31}]}, "structure": {"cell": {"a": 4.09, "c": 10.578}, "sites": [["La", "2a", 0, 0, 0], ["Mn", "2c", 0, 0.5, 0.25], ["Ir", "2d", 0, 0.5, 0.75], ["Si", "4e", 0, 0, 0.3779]], "relaxed_in": "r²SCAN", "starting_structure": "a calculated one from the Open Quantum Materials Database", "slab": {"atoms": 40, "thickness_A": 10.7, "surface_cell": {"a": 8.19, "b": 8.35, "gamma": 104.2}}}, "ground_state": {"method": "r²SCAN", "program": "dft", "energy_above_hull_meV_per_atom": 0, "magnetic_order": "antiferromagnetic"}, "notes_on_the_results": {"notes": ["Relaxing forms new Mn–Mn bonds of 2.46 Å.", "It moves Mn atoms by up to 2.6 Å, so the values are of a face that has rearranged, and may no longer end as it was cut.", "Another cut of this face gives 1.45 J/m², as the mean of its two sides."]}, "run_times": {"this_property": ["The learned potential PET-OMat, first guess at the structure, which DFT may not use (10 atoms): 7 s on 4 vCPUs (AMD EPYC).", "The learned potential PET-OMat, screening and relaxations of candidate slabs, 4 runs: from 35 s (at most 96 atoms, 1 face) to 2.9 min (at most 96 atoms, 12 faces) on 16 vCPUs (AMD EPYC), summing to 5.3 min.", "r²SCAN relaxation in a fixed cell, 5 runs (spin-polarised, cell with vacuum): from 50 s (20 atoms, 45 k-points, 4 steps) to 5.6 min (40 atoms, 25 k-points, 7 steps) on 16 vCPUs (Intel Xeon), summing to 13 min.", "r²SCAN single point, 10 runs (spin-polarised): from 25 s (20 atoms, 98 k-points, cell with vacuum) to 5.0 min (20 atoms, 637 k-points) on 16 vCPUs, summing to 29 min.", "Together these used 13 vCPU-hours.", "These runs were for 5 cuts of its faces together."]}}